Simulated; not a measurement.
{"formula": "Y3RuPd2", "space_group": "P4/mmm", "property": "surface energy and work function", "of": {"face": "(0 0 1)", "terminations": ["Y, with Ru at 1.66 Å beneath it as cut", "Pd, with Y at 1.76 Å beneath it as cut"]}, "method": {"name": "r²SCAN on a slab", "program": "our DFT code", "known_error": "In our r²SCAN tests, work functions were 0.2 eV too low on average and up to 0.7 (37 faces of 16 crystals), and five elements' mean surface energies within 21% of measurement; compounds' are untested."}, "notes": ["The surface stress is rough: in our test on one face of a metal, it went from 0.8 to 1.9 N/m with the mesh and the thickness.", "The cut breaks 33.8 Y–Pd (3.05 Å), 8.5 Ru–Pd (3.50 Å) and 8.5 Y–Y (3.60 Å) bonds per nm², for the two new faces together.", "The slab's two sides differ, so its energy and stress are their means, and any pair of numbers is in the order of the terminations.", "The slab is bare and stoichiometric. A learned potential (PET-OMat) chose its cut and starting positions, from which r²SCAN relaxed it, with its middle held. A reconstruction may have been missed, and no other thickness was tried."], "structure": {"cell": {"a": 3.44, "c": 10.516}, "sites": [["Y", "1a", 0, 0, 0], ["Y", "2g", 0, 0, 0.3423], ["Ru", "1d", 0.5, 0.5, 0.5], ["Pd", "2h", 0.5, 0.5, 0.1668]], "relaxed_in": "r²SCAN", "starting_structure": "a calculated one from the Alexandria database", "slab": {"atoms": 6, "thickness_A": 10.5, "surface_cell": {"a": 3.44, "b": 3.44, "gamma": 90.0}}}, "values": {"mean_surface_energy_J_per_m2": 1.38, "work_function_eV": [3.18, 4.47], "mean_tensile_surface_stress_averaged_over_directions_N_per_m": 0.4, "outer_atoms_move_out_from_slab_middle_A": [{"Y": -0.03}, {"Pd": -0.24}]}, "ground_state": {"method": "r²SCAN", "program": "our DFT code", "energy_above_hull_meV_per_atom": 11, "magnetic_order": "none"}, "repeats": [{"of": "a slab", "report": ["VASP repeated this slab, with its atoms where our DFT code left them. Its figures, with our DFT code's in brackets, are: surface energy 1.38 J/m² (1.38 J/m²); surface stress 0.4 N/m (0.4 N/m); work function 3.18 and 4.46 eV (3.18 and 4.47 eV).", "Its runs were for 2 slabs together."]}], "run_times": {"this_property": ["The learned potential PET-OMat, first guess at the structure, which DFT may not use (6 atoms): 10 s on 4 vCPUs (AMD EPYC).", "The learned potential PET-OMat, screening and relaxations of candidate slabs, 4 runs (at most 112 atoms): from 22 s (1 face) to 2.2 min (14 faces) on 16 vCPUs, summing to 4.2 min.", "Our DFT code, r²SCAN relaxation in a fixed cell (6 atoms, 121 k-points, cell with vacuum, 4 steps): 17 s on 4 vCPUs (AMD EPYC).", "Our DFT code, r²SCAN relaxation in a fixed cell, 4 runs (cell with vacuum): from 37 s (30 atoms, 44 k-points, 4 steps) to 2.0 min (60 atoms, 22 k-points, 6 steps) on 16 vCPUs, summing to 5.2 min.", "Our DFT code, r²SCAN single point, 4 runs (6 atoms): from 30 s (1,792 k-points) to 73 s (1,600 k-points) on 4 vCPUs, summing to 2.8 min.", "Our DFT code, r²SCAN single point, 6 runs: from 13 s (12 atoms, 912 k-points) to 88 s (60 atoms, 48 k-points, cell with vacuum) on 16 vCPUs (AMD EPYC), summing to 5.5 min.", "Together these used 4.2 vCPU-hours.", "These runs were for 5 cuts of its faces together."]}}